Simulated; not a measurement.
{"material": "HfO2 with Ca on 6.25% of the cation sites and Nb on 12.5% of the cation sites, stress-free", "wanted": "its permittivity, stiffness and piezoelectric constants", "series": ["Fluorite oxides with 2 Ca on cation sites and 4 Nb on cation sites, in a cell of 32 formula units, stress-free: the host changes", "HfO2 with 2 X on cation sites and 4 Nb on cation sites, in a cell of 32 formula units, stress-free: the element X changes", "HfO2 with n Ca on cation sites and 2n Nb on cation sites, in a cell of 32 formula units, stress-free: the number n changes"], "method": "Plane-wave PAW DFT in our DFT code, at 0 K, in a neutral periodic cell of 32 formula units, Hf26Nb4Ca2O64, with a smooth cutoff centred at 570 eV (510 in HSE06). Structures were searched with the learned potential PET-MAD, and relaxed on the forces of r²SCAN+rVV10. The cations are in one fixed quasi-random arrangement. The search for the tetragonal phase leans against forms in which Hf and Zr lose their eighth bond, so such a form can lie lower. The cell's edges are relaxed and its angles held, but for the monoclinic one. Values in r²SCAN, PBEsol, LDA and HSE06 are each relaxed again in that functional, on its own lattice. Gaps are between the last filled and the first empty level on four k-points that include Γ, after a search for lower electronic states. Optical permittivities and Born charges are by perturbation theory, on k-points that our DFT code refines. The ions' harmonic response, the stiffness and the Berry phases are by finite differences on the k-point (¼, ¼, ¼), and in HSE06 on those four points.", "definitions": "Permittivities are relative and at fixed strain, stiffnesses are at fixed field, and piezoelectric constants are the proper ones. All are those of one domain, with no part from moving walls, hopping defects or a change of phase. Axes 1, 2 and 3 are x, y and z, which lie along or near each cell's a, b and c. In the polar phase a is the long axis, and c points along the polarisation as counted from the fluorite structure. The tetragonal phase has a cell like the fluorite's, and its fourfold axis is that of its largest shift, which is usually a. d33f is along c, with the plane across it clamped. A mean is a third of the trace. The effective polar frequency is that at which one vibration with all the Born charges' strength would give the ions' part of the permittivity. The shifts are means along axis 3, for a field or a strain along it, and linearity is tested only there. Coordinations are Hoppe's effective ones.", "known_errors": ["Mean errors of r²SCAN+rVV10 against measurements at room temperature, with marks that were set beforehand: monoclinic and polar fluorites' static permittivity, 17% on 4 values (mark 25%); bulk yttria-stabilised zirconia's static permittivity, 21% on 4 values (mark 20%) and 44% on 1 change with doping, which misses; doped tetragonal and cubic films' static permittivity, 41% on 6 values (mark 25%), which misses; yttria-stabilised zirconia's optical permittivity, 9% on 1 value (mark 10%).", "For HfO2 and its alloys alone, the sizes were off by these amounts: static permittivity −31 to +145% (8 values).", "For ZrO2 and its alloys alone, the sizes were off by these amounts: static permittivity −11 to +27% (6 values); optical permittivity +9% (1 value).", "Laboratories differ by up to about half on these permittivities. Stiffnesses, piezoelectric constants, strained films and uncompensated vacancies weren't checked against measurements.", "Against denser k-meshes, in one or two doped cells, the semilocal permittivities, stiffnesses and e33 moved by 0.2% at most, and the shears' e by under 2%, but the one k-point splits tetragonal HfO2's two equal principal values by up to 6%.", "In 16 polar cells VASP, along our DFT code's patterns of shifts, differed on average by 2.9% in the ions' part of ε33, 3.7% in e33 and 0.6% in C33.", "In 3 doped hafnias, the standard deviation between two or three quasi-random arrangements was 0 to 2% in the monoclinic phase's mean static permittivity, 1 to 5% in the polar one's, 18 to 39% in the tetragonal one's and 7 to 43% in e33.", "In 5 doped zirconias, the standard deviation between two or three quasi-random arrangements was 0 to 1% in the monoclinic phase's mean static permittivity, 1 to 10% in the polar one's, 2 to 7% in the tetragonal one's and 3 to 32% in e33."], "doubts": ["Some of these results are doubtful; see the notes after them."], "phases": {"polar orthorhombic (Pca2₁)": {"mean_static_permittivity": {"r²SCAN+rVV10": 25.5, "r²SCAN": 26.4, "PBEsol": 26.1, "LDA": 23.9, "HSE06": 24.7}, "static_permittivity_11_22_33": {"r²SCAN+rVV10": [20.8, 30.5, 25.0], "r²SCAN": [21.3, 31.6, 26.2], "PBEsol": [22.1, 30.8, 25.2], "LDA": [20.8, 27.8, 23.0], "HSE06": [20.6, 28.6, 25.0]}, "mean_optical_permittivity": {"r²SCAN+rVV10": 4.9, "r²SCAN": 4.87, "PBEsol": 5.33, "LDA": 5.35, "HSE06": 4.53}, "e33_C_per_m2": {"r²SCAN+rVV10": -1.44, "r²SCAN": -1.37, "PBEsol": -1.2, "LDA": -1.21, "HSE06": -1.23}, "e31_C_per_m2": {"r²SCAN+rVV10": -1.63, "r²SCAN": -2.13, "PBEsol": -1.7, "LDA": -1.35, "HSE06": -2.42}, "e32_C_per_m2": {"r²SCAN+rVV10": -1.51, "r²SCAN": -1.59, "PBEsol": -1.45, "LDA": -1.37, "HSE06": -1.6}, "e15_C_per_m2": {"r²SCAN+rVV10": -0.1, "r²SCAN": -0.2, "PBEsol": -0.15, "LDA": -0.08, "HSE06": -0.29}, "e24_C_per_m2": {"r²SCAN+rVV10": 1.28, "r²SCAN": 1.22, "PBEsol": 1.06, "LDA": 0.94, "HSE06": 0.81}, "d33_pm_per_V": {"r²SCAN+rVV10": -2.2, "r²SCAN": -1.6, "PBEsol": -1.4, "LDA": -1.7, "HSE06": -1.0}, "d31_pm_per_V": {"r²SCAN+rVV10": -3.0, "r²SCAN": -5.3, "PBEsol": -3.7, "LDA": -2.1, "HSE06": -6.9}, "d32_pm_per_V": {"r²SCAN+rVV10": -2.0, "r²SCAN": -1.9, "PBEsol": -2.1, "LDA": -2.1, "HSE06": -1.7}, "d15_pm_per_V": {"r²SCAN+rVV10": -1.0, "r²SCAN": -2.4, "PBEsol": -1.8, "LDA": -0.9, "HSE06": -4.0}, "d24_pm_per_V": {"r²SCAN+rVV10": 16.6, "r²SCAN": 16.0, "PBEsol": 13.6, "LDA": 10.9, "HSE06": 9.4}, "d33f_pm_per_V": {"r²SCAN+rVV10": -3.83, "r²SCAN": -3.67, "PBEsol": -3.22, "LDA": -3.08, "HSE06": -3.14}, "C11_C22_C33_GPa": {"r²SCAN+rVV10": [355, 393, 387], "r²SCAN": [323, 388, 386], "PBEsol": [342, 376, 374], "LDA": [389, 398, 394], "HSE06": [308, 394, 394]}, "C23_C13_C12_GPa": {"r²SCAN+rVV10": [132, 117, 138], "r²SCAN": [128, 102, 123], "PBEsol": [128, 113, 134], "LDA": [139, 131, 157], "HSE06": [127, 90, 116]}, "C44_C55_C66_GPa": {"r²SCAN+rVV10": [82, 82, 125], "r²SCAN": [81, 74, 119], "PBEsol": [80, 78, 118], "LDA": [87, 90, 129], "HSE06": [87, 74, 116]}, "Hill_bulk_and_shear_moduli_GPa": {"r²SCAN+rVV10": [212, 105], "r²SCAN": [199, 101], "PBEsol": [204, 101], "LDA": [226, 109], "HSE06": [194, 103]}, "gap_eV": {"r²SCAN+rVV10": 3.45, "r²SCAN": 3.47, "PBEsol": 3.05, "LDA": 3.05, "HSE06": 4.71}, "lattice_constants_A": {"r²SCAN+rVV10": [5.234, 5.015, 5.063], "r²SCAN": [5.254, 5.027, 5.078], "PBEsol": [5.23, 5.014, 5.06], "LDA": [5.179, 4.973, 5.016], "HSE06": [5.251, 5.028, 5.078]}, "what_explains_them_in_r²SCAN+rVV10": {"volume_per_cation_site_A3": 33.22, "density_g_per_cm3": 9.555, "by_element": {"Nb": {"coordination": 6.3, "bond_A": 2.038, "bader_charge_e": 2.88, "mean_born_charge_e": 6.14, "shift_against_O_pm_per_MV_per_cm": 1.75, "shift_against_O_pm_per_percent_of_strain": -2.92}, "Hf": {"coordination": 6.7, "bond_A": 2.128, "bader_charge_e": 2.73, "mean_born_charge_e": 5.26, "shift_against_O_pm_per_MV_per_cm": 1.34, "shift_against_O_pm_per_percent_of_strain": -2.15}, "Ca": {"coordination": 6.8, "bond_A": 2.291, "bader_charge_e": 1.58, "mean_born_charge_e": 2.57, "shift_against_O_pm_per_MV_per_cm": 1.13, "shift_against_O_pm_per_percent_of_strain": -1.96}, "O": {"coordination": 3.3, "bond_A": 2.118, "bader_charge_e": -1.34, "mean_born_charge_e": -2.6}}, "largest_shear_stress_that_the_held_shape_leaves_GPa": 0.3, "anions'_mean_polar_shift_A": 0.272, "effective_polar_frequency_per_cm": 284, "ions'_part_of_the_permittivity_33": {"linear": 20.2, "between fields of ±1 MV/cm": 32.0}, "with_the_ions_clamped": {"e33_C_per_m2": 0.6, "C33_GPa": 448}, "ions'_part_of_e33_C_per_m2": {"linear": -2.05, "between strains of ±0.5%": -4.24}}}, "tetragonal (P4₂/nmc)": {"mean_static_permittivity": {"r²SCAN+rVV10": 45.5, "r²SCAN": 46.0, "PBEsol": 37.2, "LDA": 43.0, "HSE06": 49.4}, "static_permittivity's_principal_values": {"r²SCAN+rVV10": [17.9, 47.6, 70.9], "r²SCAN": [18.2, 47.6, 72.2], "PBEsol": [19.1, 44.3, 48.4], "LDA": [22.2, 46.8, 59.9], "HSE06": [18.6, 42.7, 86.9]}, "mean_optical_permittivity": {"r²SCAN+rVV10": 4.81, "r²SCAN": 4.76, "PBEsol": 5.23, "LDA": 5.37, "HSE06": 4.44}, "gap_eV": {"r²SCAN+rVV10": 3.52, "r²SCAN": 3.62, "PBEsol": 3.1, "LDA": 2.94, "HSE06": 4.87}, "lattice_constants_A": {"r²SCAN+rVV10": [5.268, 5.055, 5.068], "r²SCAN": [5.311, 5.067, 5.082], "PBEsol": [5.262, 5.055, 5.067], "LDA": [5.117, 5.01, 5.029], "HSE06": [5.32, 5.066, 5.081]}, "share_of_Hf_and_Zr_with_eight_bonds_of_those_that_vacancies_allow": {"r²SCAN+rVV10": 0.19, "r²SCAN": 0.19, "PBEsol": 0.19, "LDA": 0.58, "HSE06": 0.15}, "no_value": {"r²SCAN+rVV10": "It's unstable against some strain, so nothing that rests on its stiffness is given."}, "what_explains_them_in_r²SCAN+rVV10": {"volume_per_cation_site_A3": 33.74, "density_g_per_cm3": 9.408, "by_element": {"Nb": {"coordination": 5.2, "bond_A": 1.963, "bader_charge_e": 2.86, "mean_born_charge_e": 6.19, "shift_against_O_pm_per_MV_per_cm": 1.82}, "Hf": {"coordination": 6.3, "bond_A": 2.12, "bader_charge_e": 2.74, "mean_born_charge_e": 5.29, "shift_against_O_pm_per_MV_per_cm": 2.69}, "Ca": {"coordination": 7.3, "bond_A": 2.334, "bader_charge_e": 1.59, "mean_born_charge_e": 2.54, "shift_against_O_pm_per_MV_per_cm": 2.79}, "O": {"coordination": 3.0, "bond_A": 2.102, "bader_charge_e": -1.34, "mean_born_charge_e": -2.61}}, "largest_shear_stress_that_the_held_shape_leaves_GPa": 1.1, "anions'_mean_tetragonal_shift_along_a_b_c_A": [0.33, 0.02, 0.02], "effective_polar_frequency_per_cm": 201, "ions'_part_of_the_permittivity_33": {"linear": 55.9, "between fields of ±1 MV/cm": 58.3}}}, "monoclinic (P2₁/c)": {"mean_static_permittivity": {"r²SCAN+rVV10": 18.7, "r²SCAN": 19.2, "PBEsol": 19.7, "LDA": 18.7, "HSE06": 18.6}, "static_permittivity's_principal_values": {"r²SCAN+rVV10": [15.1, 19.7, 21.4], "r²SCAN": [15.5, 20.1, 21.9], "PBEsol": [15.9, 20.6, 22.6], "LDA": [15.1, 19.6, 21.5], "HSE06": [15.2, 19.3, 21.1]}, "mean_optical_permittivity": {"r²SCAN+rVV10": 4.74, "r²SCAN": 4.7, "PBEsol": 5.13, "LDA": 5.17, "HSE06": 4.38}, "Hill_bulk_and_shear_moduli_GPa": {"r²SCAN+rVV10": [181, 99]}, "gap_eV": {"r²SCAN+rVV10": 3.47, "r²SCAN": 3.43, "PBEsol": 3.03, "LDA": 3.06, "HSE06": 4.6}, "lattice_constants_A": {"r²SCAN+rVV10": [5.251, 5.091, 5.188], "r²SCAN": [5.287, 5.116, 5.187], "PBEsol": [5.262, 5.098, 5.179], "LDA": [5.209, 5.052, 5.141], "HSE06": [5.296, 5.127, 5.176]}, "what_explains_them_in_r²SCAN+rVV10": {"angles_deg": [90.0, 90.0, 99.2], "volume_per_cation_site_A3": 34.22, "density_g_per_cm3": 9.275, "by_element": {"Nb": {"coordination": 6.2, "bond_A": 2.029, "bader_charge_e": 2.87, "mean_born_charge_e": 6.06, "shift_against_O_pm_per_MV_per_cm": 0.57}, "Hf": {"coordination": 6.7, "bond_A": 2.125, "bader_charge_e": 2.72, "mean_born_charge_e": 5.19, "shift_against_O_pm_per_MV_per_cm": 0.53}, "Ca": {"coordination": 6.8, "bond_A": 2.284, "bader_charge_e": 1.58, "mean_born_charge_e": 2.56, "shift_against_O_pm_per_MV_per_cm": 0.47}, "O": {"coordination": 3.3, "bond_A": 2.116, "bader_charge_e": -1.33, "mean_born_charge_e": -2.57}}, "largest_shear_stress_that_the_held_shape_leaves_GPa": 0.6, "effective_polar_frequency_per_cm": 340, "ions'_part_of_the_permittivity_33": {"linear": 15.0, "between fields of ±1 MV/cm": 15.0}}}}, "changes": {"from": "HfO2, stress-free", "the polar phase's mean static permittivity": {"r²SCAN+rVV10": 4.6, "r²SCAN": 4.8, "PBEsol": 3.8, "LDA": 2.8, "HSE06": 3.9, "methods_agree_on_the_sign": "yes"}, "the polar phase's e33, in C/m²": {"r²SCAN+rVV10": -0.04, "r²SCAN": -0.1, "PBEsol": 0.14, "LDA": 0.26, "HSE06": 0.07, "methods_agree_on_the_sign": "no"}, "the polar phase's d33 with its plane clamped, in pm/V": {"r²SCAN+rVV10": -0.41, "r²SCAN": -0.57, "PBEsol": 0.2, "LDA": 0.56, "HSE06": -0.03, "methods_agree_on_the_sign": "no"}, "the tetragonal phase's mean static permittivity": {"r²SCAN+rVV10": -34.1, "r²SCAN": -76.1, "PBEsol": -48.2, "LDA": -13.2, "HSE06": -31.9, "methods_agree_on_the_sign": "yes"}, "the monoclinic phase's mean static permittivity": {"r²SCAN+rVV10": 1.4, "r²SCAN": 1.6, "PBEsol": 1.5, "LDA": 1.2, "HSE06": 1.6, "methods_agree_on_the_sign": "yes"}}, "r²SCAN+rVV10_structure_of_the_polar_phase": {"cell_A": [[10.468, 0.0, 0.0], [0.0, 10.029, 0.0], [0.0, 0.0, 10.125]], "fractional_positions": {"Nb": "0.9831 0.9906 0.9979; 0.4813 0.4910 0.5028; 0.5187 0.2589 0.2467; 0.2653 0.4894 0.7565", "Hf": "0.9831 0.9926 0.5007; 0.0118 0.7560 0.7495; 0.0198 0.7563 0.2498; 0.9830 0.4920 0.9993; 0.9806 0.4928 0.5023; 0.0136 0.2600 0.7512; 0.0148 0.2626 0.2535; 0.7619 0.9858 0.7511; 0.7671 0.9937 0.2478; 0.7262 0.7548 0.0004; 0.7371 0.7609 0.4964; 0.7683 0.4956 0.2485; 0.7362 0.2587 0.9944; 0.7348 0.2590 0.5014; 0.4850 0.9875 0.9997; 0.4854 0.9875 0.5062; 0.5178 0.7606 0.2586; 0.4981 0.5022 0.9904; 0.5148 0.2539 0.7455; 0.2655 0.9911 0.7490; 0.2659 0.9926 0.2495; 0.2369 0.7580 0.0047; 0.2337 0.7615 0.5024; 0.2695 0.4920 0.2471; 0.2368 0.2548 0.9974; 0.2322 0.2598 0.5001", "Ca": "0.7602 0.4922 0.7496; 0.5113 0.7553 0.7498", "O": "0.8636 0.8506 0.8763; 0.8837 0.8550 0.6249; 0.8680 0.8565 0.3715; 0.8947 0.8652 0.1228; 0.9402 0.5944 0.8303; 0.8221 0.5966 0.5577; 0.9401 0.5883 0.3182; 0.8251 0.5954 0.0788; 0.8798 0.3427 0.8824; 0.8857 0.3479 0.6196; 0.8642 0.3579 0.3740; 0.8869 0.3546 0.1269; 0.9369 0.0810 0.8245; 0.8172 0.0892 0.5679; 0.9327 0.0932 0.3200; 0.8173 0.0846 0.0619; 0.6241 0.9049 0.8825; 0.6352 0.8928 0.6210; 0.6181 0.9027 0.3749; 0.6333 0.8927 0.1299; 0.6532 0.6361 0.8681; 0.5666 0.6468 0.5478; 0.6886 0.6653 0.3182; 0.5659 0.6554 0.0945; 0.6054 0.3728 0.8795; 0.6183 0.3933 0.6107; 0.6070 0.3939 0.3683; 0.6416 0.3924 0.1238; 0.6878 0.1602 0.8126; 0.5697 0.1559 0.5683; 0.6847 0.1676 0.3126; 0.5675 0.1575 0.0797; 0.3556 0.8640 0.8824; 0.3726 0.8600 0.6199; 0.3681 0.8630 0.3751; 0.3846 0.8534 0.1281; 0.4206 0.5691 0.8139; 0.3178 0.5847 0.5712; 0.4331 0.5885 0.3303; 0.3215 0.5866 0.0680; 0.3577 0.3486 0.8698; 0.3799 0.3597 0.6241; 0.3690 0.3542 0.3736; 0.3975 0.3549 0.1250; 0.4337 0.0895 0.8223; 0.3211 0.0975 0.5732; 0.4389 0.1028 0.3164; 0.3172 0.0913 0.0733; 0.1076 0.8882 0.8806; 0.1302 0.8975 0.6273; 0.1179 0.8944 0.3758; 0.1359 0.8976 0.1241; 0.1898 0.6548 0.8147; 0.0708 0.6603 0.5702; 0.1903 0.6624 0.3174; 0.0741 0.6565 0.0741; 0.1228 0.4000 0.8732; 0.1357 0.3956 0.6292; 0.1174 0.3965 0.3758; 0.1392 0.3843 0.1246; 0.1792 0.1571 0.8231; 0.0685 0.1599 0.5695; 0.1840 0.1603 0.3195; 0.0610 0.1477 0.0664"}}, "notes_on_the_results": {"doubts": ["The polar phase's ions don't respond linearly to fields of ±1 MV/cm in r²SCAN+rVV10, so its linear values may hold only for much smaller ones.", "The polar phase's ions don't respond linearly to strains of ±0.5% in r²SCAN+rVV10, so its linear values may hold only for much smaller ones.", "In every method the tetragonal cell has distorted with the cell's own period, and only 15 to 58% of the Hf and Zr that could have eight bonds keep them. That can halve its permittivity.", "In r²SCAN+rVV10 the tetragonal cell would deform if it were wholly free, so its permittivity is only that of a held cell. The other methods weren't tested for that."]}, "run_times": ["one phase's search with PET-MAD, and its r²SCAN+rVV10 relaxations in our DFT code, 6 runs (96 atoms): 215 to 1,687 s each on 8 vCPUs (AMD EPYC, Intel Xeon).", "r²SCAN+rVV10 relaxations and responses to fields and strains, for 3 phases, in our DFT code (96 atoms): 4,121 s on 16 vCPUs (AMD EPYC).", "the phases relaxed again in r²SCAN, in our DFT code, with steps from PET-MAD (96 atoms): 178 s on 8 vCPUs (AMD EPYC).", "r²SCAN relaxations and responses to fields and strains, for 3 phases, in our DFT code (96 atoms): 2,643 s on 16 vCPUs (Intel Xeon).", "the phases relaxed again in PBEsol, in our DFT code, with steps from PET-MAD (96 atoms): 180 s on 8 vCPUs (AMD EPYC).", "PBEsol relaxations and responses to fields and strains, for 3 phases, in our DFT code (96 atoms): 1,856 s on 16 vCPUs (Intel Xeon).", "the phases relaxed again in LDA, in our DFT code, with steps from PET-MAD (96 atoms): 170 s on 8 vCPUs (AMD EPYC).", "LDA relaxations and responses to fields and strains, for 3 phases, in our DFT code (96 atoms): 1,210 s on 16 vCPUs (Intel Xeon).", "HSE06 relaxations and responses to fields and strains, for 3 phases, in our DFT code (96 atoms): 539 s on one H100."]}